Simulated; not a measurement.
{"reaction": "SiF3(OEt) → SiF3(OH) + C2H4", "what": "Loss of an alkene from OEt in ethoxytrifluorosilane, in the gas", "ligands": {"OEt": "ethoxo", "OH": "hydroxo"}, "about": "Each species is calculated as one uncharged molecule in vacuum, in its lowest form found, whatever its form in a real solid, liquid or vapour. Molecules are chosen to fill series, and some have never been made.", "series": ["Loss of an alkene from X in SiF3X, in the gas", "Loss of an alkene from OEt in Si(OEt)Z3, in the gas"], "method": {"program": "The DFT code, in Gaussian basis sets, with all electrons and scalar relativity (X2C).", "structures": "Shapes, conformers and spins were searched with the learned potential OrbMol-v2. The lowest few of each spin were then relaxed in PBE0-D3(BJ), which also gave the harmonic vibrations. That used x2c-TZVPPall on C and H, and the energies' basis on other atoms.", "energies": "Single points on those structures, each with a search for lower electronic states, in x2c-TZVPPall (quadruple zeta from K on) with added diffuse functions, and with no counterpoise correction. Open shells are unrestricted, and so is a singlet where that lowers it. Each species has the spin that is lowest in ωB97M-V, which is the main method. ωB97M(2) is a double hybrid.", "CCSD(T)": "On restricted Hartree–Fock orbitals, in x2c-TZVPPall, plus MP2's change on going to x2c-QZVPPall with added diffuse functions. Hf to Hg instead have cc-pwCVTZ-PP and cc-pwCVQZ-PP, with core potentials. The valence is correlated, with any shells just under it, and the rest is frozen. It isn't extrapolated to a complete basis.", "thermal_terms": "An ideal gas at 1 bar, of rigid rotors with PBE0-D3(BJ)'s unscaled harmonic vibrations. The entropy of modes under about 100 cm⁻¹ is damped by Grimme's formula. Only one conformer counts, so entropies and free energies of floppy molecules are rough. All the methods share these terms, and the spin–orbit shift.", "charges_and_bond_orders": "Intrinsic charges and spin populations come from the DFT code's own form of intrinsic atomic orbitals, and bond orders are Wiberg–Mayer indices in similar orbitals.", "spin_orbit_coupling": "Only degenerate radicals' first-order lowering is counted, from their PBE0 orbitals, or for a free atom from the DFT code's built-in PBE atom."}, "check_against_measurements": "This kind of step is unchecked, as the check had no such case. On 16 measured enthalpies of reductive elimination (of H2, CH4, SiH4 or a halogen, mostly from groups 13 and 14), ωB97M-V is off by a mean of 11 kJ/mol (3.7%), and passes the marks that were set beforehand.", "check_of_the_search": "Of 139 random reactions that were searched again, with 2.5 times the effort and other random starts, 0 of 263 species and 2 of 32 saddles came out over 4 kJ/mol lower. The largest fall in a barrier was 41 kJ/mol (13%). The reaction enthalpies moved by a mean of 0.1 kJ/mol (0.04%). That leaves out 1 whose repeat hadn't ended.", "products_less_reactants": {"enthalpy_at_298_K_kJ_per_mol": {"ωB97M-V": 57.8, "PBE0-D3(BJ)": 69.4, "r²SCAN-D4": 63.1, "ωB97M(2)": 58.8, "CCSD(T)": 51.7}, "agreement": "The 5 values agree on its sign. They span 18 kJ/mol, or 31% of ωB97M-V's.", "its_parts_kJ_per_mol": {"ωB97M-V electronic energy": 70.7, "spin–orbit shift": 0.0, "PBE0-D3(BJ) zero-point energy": -16.0, "heating to 298 K": 3.1}, "PBE0-D3(BJ)_entropy_at_298_K_J_per_mol_K": 157, "ωB97M-V_Gibbs_energy_at_1_bar_kJ_per_mol": {"298 K": 11, "500 K": -23, "700 K": -58}, "D3(BJ)_dispersion's_part_of_PBE0's_value_kJ_per_mol": 6.7}, "barrier": {"path": "One step, in the reactant's spin, in which a hydrogen moves from the alkyl group's second carbon to the ligand's donor atom, whose bond to that group breaks. No other mechanism was searched, and one may be faster.", "search": "It's the lowest found in 16 tries with the learned potential OrbMol-v2, refined in PBE0-D3(BJ). It was followed downhill to both sides in PBE0-D3(BJ) too.", "check_against_measurements": "This kind of step is unchecked, as the check had no such case. A check on 9 measured activation energies (of β-hydride elimination from alkyls of B, Al and Ga, and of the decay of SiH4, Si2H6 and GeH4) missed its marks, as only 5 gave a saddle in PBE0. With ωB97M-V added for such saddles, 9 of the same cases give one, and ωB97M-V is off by a mean of 10 kJ/mol (6.3%), and most on Si2H6, whose saddle lies under its products. Its changes between like molecules are 83% off, and too few are clear for a verdict.", "from_the_separate_reactants_to_the_saddle_without_tunnelling": {"enthalpy_at_298_K_kJ_per_mol": {"ωB97M-V": 242.7, "PBE0-D3(BJ)": 240.9, "r²SCAN-D4": 227.4, "ωB97M(2)": 246.1, "CCSD(T)": 250.8}, "agreement": "The 5 values agree on its sign. They span 23 kJ/mol, or 10% of ωB97M-V's.", "its_parts_kJ_per_mol": {"ωB97M-V electronic energy": 263.2, "spin–orbit shift": 0.0, "PBE0-D3(BJ) zero-point energy": -20.6, "heating to 298 K": 0.2}, "PBE0-D3(BJ)_entropy_at_298_K_J_per_mol_K": 7, "ωB97M-V_Gibbs_energy_at_1_bar_kJ_per_mol": {"298 K": 241, "500 K": 239, "700 K": 238}, "D3(BJ)_dispersion's_part_of_PBE0's_value_kJ_per_mol": -1.0}, "saddle_in_PBE0-D3(BJ)": {"imaginary_wavenumber_cm⁻¹": 1520, "breaking": [{"bond": "C–H", "length_Å": 1.277, "order": 0.47}, {"bond": "O–C", "length_Å": 2.082, "order": 0.3}], "forming": [{"bond": "O–H", "length_Å": 1.427, "order": 0.24}], "moving_hydrogen's_intrinsic_charge_e": 0.36, "centre's_intrinsic_charge_e": 2.02, "atoms_Å": "Si 0.000 0.000 0.000; F -0.158 1.371 0.768; F -1.036 -0.989 0.688; F -0.528 0.240 -1.469; C 2.650 -2.843 0.126; C 2.194 -2.135 1.233; O 1.471 -0.586 0.045; H 2.086 -3.702 -0.214; H 3.701 -2.801 -0.128; H 2.097 -1.801 -0.363; H 2.828 -1.439 1.764; H 1.226 -2.339 1.673"}}, "rates": {"method": "Transition-state theory for this one path, with no tunnelling or recrossing. It's capped where the step or its reverse would outrun the collisions of hard spheres 5 Å across. It's the forward rate alone, in the high-pressure limit, so a small molecule at a reactor's pressure can be far slower, and a surface far faster. The rates aren't checked against measurements, and an error of 10 kJ/mol changes one 8-fold at 300 °C. The methods share their entropies, whose error can be tenfold too, and isn't in the spread.", "200 °C": {"log10_of_the_rate_per_s": {"ωB97M-V": -13.4, "PBE0-D3(BJ)": -13.2, "r²SCAN-D4": -11.7, "ωB97M(2)": -13.8, "CCSD(T)": -14.3}, "spread_across_methods_in_powers_of_ten": 2.6, "in_ωB97M-V": {"set_by": "the saddle", "ΔH_kJ_per_mol": 244, "log10_of_the_prefactor_of_exp(−ΔH/RT)_per_s": 13.4}}, "300 °C": {"log10_of_the_rate_per_s": {"ωB97M-V": -8.7, "PBE0-D3(BJ)": -8.5, "r²SCAN-D4": -7.3, "ωB97M(2)": -9.0, "CCSD(T)": -9.4}, "spread_across_methods_in_powers_of_ten": 2.1, "in_ωB97M-V": {"set_by": "the saddle", "ΔH_kJ_per_mol": 244, "log10_of_the_prefactor_of_exp(−ΔH/RT)_per_s": 13.6}}, "400 °C": {"log10_of_the_rate_per_s": {"ωB97M-V": -5.3, "PBE0-D3(BJ)": -5.2, "r²SCAN-D4": -4.1, "ωB97M(2)": -5.6, "CCSD(T)": -5.9}, "spread_across_methods_in_powers_of_ten": 1.8, "in_ωB97M-V": {"set_by": "the saddle", "ΔH_kJ_per_mol": 244, "log10_of_the_prefactor_of_exp(−ΔH/RT)_per_s": 13.6}}}, "species": [{"species": "SiF3(OEt)", "name": "ethoxytrifluorosilane", "formula": "C2H5F3OSi", "spin": "singlet", "starts_relaxed": {"by the learned potential": 24, "by DFT, until clearly higher": 2}, "in_PBE0-D3(BJ)": {"bonds_to_the_centre": [{"ligand": "F", "count": 3, "distances_Å": {"Si–F": 1.574}, "bond_order": 0.68, "relaxed_force_constant_N_per_m": 584, "ligand's_intrinsic_charge_e": -0.55}, {"ligand": "OEt", "count": 1, "distances_Å": {"Si–O": 1.595}, "bond_order": 0.83, "relaxed_force_constant_N_per_m": 567, "ligand's_intrinsic_charge_e": -0.42}], "angles_degrees": {"F–Si–F": [107, 109], "F–Si–O": [108, 112]}, "centre's_charge_e": {"intrinsic": 2.08, "Bader": 3.33}, "dipole_moment_D": 2.68, "highest_filled_level_eV": -9.2, "orbital_gap_eV": 8.88, "zero_point_energy_kJ_per_mol": 212.3, "entropy_at_298_K_J_per_mol_K": 377, "strongest_harmonic_infrared_bands_[cm⁻¹,km/mol]": [[887, 72], [978, 204], [1004, 198], [1024, 64], [1176, 489]], "atoms_Å": "Si 0.000 0.000 0.000; F -0.207 0.288 -1.533; F -0.732 1.157 0.777; F 1.531 0.077 0.320; C -1.923 -3.349 0.791; C -1.868 -1.930 0.292; O -0.532 -1.444 0.421; H -1.624 -3.399 1.839; H -1.255 -3.986 0.210; H -2.939 -3.737 0.701; H -2.170 -1.876 -0.759; H -2.540 -1.289 0.870"}}, {"species": "SiF3(OH)", "name": "trifluoro(hydroxy)silane", "formula": "HF3OSi", "spin": "singlet", "starts_relaxed": {"by the learned potential": 24, "by DFT, until clearly higher": 3}, "in_PBE0-D3(BJ)": {"bonds_to_the_centre": [{"ligand": "F", "count": 3, "distances_Å": {"Si–F": 1.572}, "bond_order": 0.68, "relaxed_force_constant_N_per_m": 592, "ligand's_intrinsic_charge_e": -0.55}, {"ligand": "OH", "count": 1, "distances_Å": {"Si–O": 1.604}, "bond_order": 0.84, "relaxed_force_constant_N_per_m": 560, "ligand's_intrinsic_charge_e": -0.43}], "angles_degrees": {"F–Si–F": [107, 109], "F–Si–O": [107, 112]}, "centre's_charge_e": {"intrinsic": 2.08, "Bader": 3.33}, "dipole_moment_D": 2.12, "highest_filled_level_eV": -10.75, "orbital_gap_eV": 10.05, "zero_point_energy_kJ_per_mol": 62.2, "entropy_at_298_K_J_per_mol_K": 316, "strongest_harmonic_infrared_bands_[cm⁻¹,km/mol]": [[805, 109], [986, 224], [1014, 248], [1041, 198], [3953, 139]], "atoms_Å": "Si 0.000 0.000 0.000; F -0.024 -1.378 -0.756; F -1.463 0.264 0.511; F 0.952 -0.120 1.235; O 0.551 1.193 -0.919; H 0.101 1.433 -1.728"}}, {"species": "C2H4", "name": "ethylene", "formula": "C2H4", "smiles": "C=C", "spin": "singlet"}], "run_times": ["search over shapes, conformers and spins, with the learned potential OrbMol-v2, 3 runs (6 to 12 atoms): 14 to 25 s each on 4 vCPUs (AMD EPYC).", "PBE0-D3(BJ) relaxations and vibrations, in the DFT code, 3 runs (6 to 12 atoms): 10 to 86 s each on 4 vCPUs (AMD EPYC).", "single points in four functionals, with PBE0's charges and bond orders, in the DFT code, 4 runs (6 to 12 atoms): 17 to 76 s each on 4 vCPUs (AMD EPYC).", "CCSD(T) in a triple-zeta basis, and MP2 in a quadruple-zeta one, in the DFT code, 2 runs (12 atoms): 53 to 61 s each on 16 vCPUs (AMD EPYC).", "CCSD(T) in a triple-zeta basis, and MP2 in a quadruple-zeta one, in the DFT code (6 atoms): 9 s on 8 vCPUs (AMD EPYC).", "CCSD(T) in a triple-zeta basis, and MP2 in a quadruple-zeta one, in the DFT code (6 atoms): 5 s on 4 vCPUs (AMD EPYC).", "search for the saddle point, with the learned potential OrbMol-v2 (12 atoms): 111 s on 4 vCPUs (AMD EPYC).", "PBE0-D3(BJ) saddle search and vibrations, in the DFT code (12 atoms): 247 s on 4 vCPUs (AMD EPYC)."]}